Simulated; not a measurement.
{"formula": "HfZr2Pd4Sb4", "space_group": "I-42m", "property": "Seebeck coefficient against doping and temperature", "of": {"carriers": "electrons"}, "method": {"name": "Boltzmann equation at a constant relaxation time, on HSE06's bands with spin–orbit coupling, as our own script fitted them to its levels and r²SCAN's", "program": "The DFT code and BoltzTraP2 26.3.1", "known_error": "In our tests on 16 doped crystals with gaps under 1 eV in r²SCAN, it missed 66 measured coefficients by 20 μV/K in the median, and nine in ten by under 70."}, "notes": ["BoltzTraP2 interpolated the bands from 193 k-points that symmetry leaves distinct, and misses further points near the edges by about 2 meV.", "In an intermetallic compound of a transition metal, HSE06 can make the gap far too wide.", "Each mass is that of one parabolic band with as many electrons and the same conductivity or Seebeck coefficient. Those are of the electrons alone, and count the undoped crystal's own among them.", "The values without an axis are for grains of all orientations side by side.", "While one sign of carrier conducts, the coefficient depends on how the relaxation time changes with energy, and not on its length. The second set of values has scattering in proportion to the density of states, which in doped crystals missed measurements by more, nearly always falling short, and sometimes had the wrong sign.", "Doping only moves the Fermi level in the static crystal's bands, which is crude at 10²¹ per cm³. Phonon drag and polarons are left out, and whether the crystal can be so doped or so heated isn't calculated."], "caution": "Some of these results are doubtful; see the notes after them.", "values": {"net_doping_per_cm3": [1e+18, 1e+19, 1e+20, 1e+21], "seebeck_coefficient_microvolt_per_K": {"300 K": [-356, -175, -104, -50], "600 K": [-523, -336, -200, -93], "900 K": [-348, -437, -270, -126]}, "seebeck_coefficient_with_scattering_by_density_of_states_microvolt_per_K": {"300 K": [-293, -109, 16, -30], "600 K": [-395, -202, -47, -47], "900 K": [-389, -282, -113, -57]}, "seebeck_coefficient_by_axis_microvolt_per_K": {"a": {"300 K": [-350, -166, -83, -52], "600 K": [-498, -310, -179, -96], "900 K": [-311, -418, -258, -131]}, "c": {"300 K": [-394, -223, -149, -48], "600 K": [-597, -406, -239, -88], "900 K": [-428, -476, -292, -118]}}, "conductivity_over_relaxation_time_1e18_per_ohm_m_s": {"300 K": [0.084, 0.79, 5.2, 43], "600 K": [0.061, 0.59, 4.9, 42], "900 K": [0.09, 0.5, 4.6, 40]}, "conductivity_over_relaxation_time_by_axis_1e18_per_ohm_m_s": {"a": {"300 K": [0.11, 0.98, 5.3, 37], "600 K": [0.068, 0.65, 4.8, 37], "900 K": [0.091, 0.49, 4.3, 36]}, "c": {"300 K": [0.039, 0.39, 4.9, 55], "600 K": [0.047, 0.47, 5.2, 53], "900 K": [0.087, 0.51, 5.1, 49]}}, "undoped_seebeck_coefficient_microvolt_per_K": {"600 K": -128, "900 K": -81}, "undoped_seebeck_coefficient_with_scattering_by_density_of_states_microvolt_per_K": {"600 K": -530, "900 K": -337}, "undoped_seebeck_coefficient_by_axis_microvolt_per_K": {"a": {"600 K": -121, "900 K": -36}, "c": {"600 K": -147, "900 K": -183}}, "undoped_conductivity_over_relaxation_time_1e18_per_ohm_m_s": {"600 K": 0.0026, "900 K": 0.071}, "undoped_conductivity_over_relaxation_time_by_axis_1e18_per_ohm_m_s": {"a": {"600 K": 0.0028, "900 K": 0.074}, "c": {"600 K": 0.002, "900 K": 0.065}}, "undoped_carriers_of_each_sign_per_cm3": {"600 K": 2.5e+16, "900 K": 8.4e+17}, "fermi_level_above_the_conduction_band_bottom_eV": {"300 K": [-0.04, 0.03, 0.15, 0.35], "600 K": [-0.16, -0.04, 0.11, 0.33], "900 K": [-0.29, -0.14, 0.05, 0.31]}, "conductivity_mass_in_electron_masses": {"300 K": [0.34, 0.36, 0.55, 0.66], "600 K": [0.46, 0.48, 0.57, 0.67], "900 K": [0.57, 0.57, 0.61, 0.7]}, "seebeck_mass_in_electron_masses": {"300 K": [0.34, 0.36, 0.82, 1.7], "600 K": [0.63, 0.68, 1.0, 1.6], "900 K": [1.0, 1.1, 1.2, 1.6]}, "highest_power_factor_over_relaxation_time_1e10_W_per_m_K2_s": {"300 K": 12, "600 K": 37, "900 K": 64}, "doping_at_that_power_factor_per_cm3": {"300 K": 6e+20, "600 K": 7e+20, "900 K": 9e+20}, "seebeck_coefficient_at_that_power_factor_microvolt_per_K": {"300 K": -70, "600 K": -109, "900 K": -133}, "with_a_coefficient_of_at_least_100_microvolt_per_K": {"highest_power_factor_over_relaxation_time_1e10_W_per_m_K2_s": {"300 K": 8.4}, "doping_at_that_power_factor_per_cm3": {"300 K": 2e+20}, "seebeck_coefficient_at_that_power_factor_microvolt_per_K": {"300 K": -100}}, "gap_of_these_bands_eV": 0.77}, "structure": {"cell": {"a": 6.337, "c": 12.507}, "sites": [["Hf", "2a", 0, 0, 0], ["Zr", "4d", 0, 0.5, 0.25], ["Pd", "8i", 0.2389, 0.2389, 0.128], ["Sb", "4c", 0, 0.5, 0], ["Sb", "4e", 0, 0, 0.2605]], "relaxed_in": "r²SCAN", "starting_structure": "a calculated one from the Open Quantum Materials Database"}, "ground_state": {"method": "r²SCAN", "program": "dft", "energy_above_hull_meV_per_atom": 0, "magnetic_order": "none"}, "notes_on_the_results": {"notes": ["The bands are r²SCAN's, corrected by a fit to HSE06's own levels at 35 k-points. Near the edges the fit misses a point that is left out of it by about 3 meV, on average.", "The bands have a gap of 0.77 eV, against a gap of 0.65 eV in r²SCAN with spin–orbit coupling. HSE06 was made self-consistent on a thin k-mesh, which can widen a narrow gap by about 0.05 eV.", "Within 0.3 eV of their bottom, the conduction bands have minima at the zone-boundary point k = (0, 0, 1) (one valley), at the zone-boundary point k = (0, 0, 1) (one valley, 0.14 eV higher) and at the zone-boundary point k = (0, 0, 1) (one valley, 0.21 eV higher). Here k is in the reciprocal axes of the conventional cell. Valleys with a barrier of under 15 meV between them count as one.", "The undoped crystal's own electrons and holes change the coefficient by 10 μV/K or more up to 10¹⁸ per cm³ at 900 K, and the second set's often at heavier doping and lower temperature too. Those values hang on the gap, and on giving electrons and holes the same relaxation time.", "The undoped values hang on the gap, and the coefficient above all on the assumption that electrons and holes have the same relaxation time. At 600 K they hold only for a perfect crystal, since a real one's defects can outnumber so few carriers. At 300 K the gap is too wide for the sums to give them.", "The highest power factor is sought among the dopings of 10¹⁷ to 10²¹ per cm³ that give the coefficient the carriers' own sign, and leave the Fermi level within 0.5 eV of the gap. At 300 K its coefficient is under 100 μV/K in size, so the carriers' own conduction of heat would leave a poor thermoelectric.", "The remaining notes are on the crystal's structure and ground state.", "Without spin–orbit coupling, a narrow gap in r²SCAN of a compound of Sb, Te, Hg or Tl can be too wide as well as too narrow."]}, "run_times": {"this_property": ["r²SCAN+SOC single point with band energies, 8 runs (11 atoms, 75 k-points): from 17 s (bands at 3 k-points) to 54 s (bands at 54 k-points) on 16 vCPUs (AMD EPYC), summing to 4.6 min.", "Gaussian-process model of a hybrid's correction to the bands, 3 runs: 1 to 2 s each on 4 vCPUs (AMD EPYC), summing to 5 s.", "HSE06+SOC single point with band energies, 3 runs (11 atoms, 16 k-points, light settings): from 81 s (bands at 9 k-points) to 1.9 min (bands at 12 k-points) on 32 vCPUs (AMD EPYC), summing to 4.6 min.", "BoltzTraP2, band interpolation and Boltzmann transport (11 atoms, 20 bands, 193 irreducible k-points): 6 s on 4 vCPUs (AMD EPYC).", "BoltzTraP2, band interpolation and search for valleys (11 atoms, 20 bands, 193 irreducible k-points): 3 s on 4 vCPUs (AMD EPYC).", "Together these used 3.7 vCPU-hours."]}}